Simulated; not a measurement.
{"formula": "NdPdBi", "space_group": "F-43m", "property": "phonon spectrum", "method": {"name": "harmonic phonons by finite displacements in r²SCAN+rVV10", "program": "Our DFT code for the forces and phonopy 4.13 for the interpolation, with our own scripts for the force constants and sums", "known_error": "In our tests of r²SCAN on insulators without moments, the highest optical frequency at Γ, without any longitudinal shift, was typically 1.3% from the measured one (91 crystals) and the entropy at 298 K 1.2% (62), with nine in ten within about 6 and 4%, but one soft polar mode was 30% too low."}, "notes": ["The force constants are from frozen waves at 6 distinct wavevectors, on a superlattice that is at least 13 Å across.", "The band gap in r²SCAN+rVV10 is too small for Born charges, so the LO–TO splitting is left out near Γ, and the top of each band of modes may be too low. So may the highest frequency, and any gap between the bands may be too wide or not be real.", "The sums over the modes are given whether or not the crystal survives to each temperature, and leave out anharmonicity and thermal expansion.", "The sums also lack the part of the 4f electrons that are held in the core.", "An instability between the calculated wavevectors could be missed, as could a weak one to a uniform strain.", "The Debye temperature is that of a Debye spectrum with the same mean frequency, and can lie far from the usual one, which rests on the sound waves.", "The dispersion's lines are in the reciprocal axes of the conventional cell, and run from Γ up to the wave that doubles the primitive cell. A point with * is interpolated, which is least sure for the lowest branches, and can make a real mode imaginary. Without the LO–TO splitting, its longitudinal modes may be too low at ζ = 0, and any interpolated point is less sure.", "The vibrations are calculated without spin–orbit coupling, which can shift them with such heavy atoms.", "Our tests of these vibrations against measurement had no crystal with a partly filled 4f shell in the core.", "The remaining notes are on the crystal's structure and ground state.", "Nd is calculated as trivalent, with its 4f electrons held in the core, so their moment and levels are left out. Its PAW file is pslibrary's, regenerated with an added f projector that was set by agreement with VASP.", "The ground state leaves out spin–orbit coupling, which may narrow or close its gap.", "Without spin–orbit coupling, the gap in r²SCAN+rVV10 of a compound of Pb, Bi or Po can be far wider than the real one, as it is in PbTe and Bi₂Te₃."], "caution": "Some of these results are doubtful; see the notes after them.", "values": {"has_imaginary_modes": false, "highest_frequency_cm-1": 147, "optical_frequencies_at_gamma_cm-1": [118, 118, 118, 141, 141, 141], "frequencies_at_zone_boundary_cm-1": {"L": [66, 66, 92, 101, 101, 120, 139, 139, 143], "X": [76, 77, 77, 88, 88, 116, 143, 146, 146]}, "dispersion_cm-1": {"(ζ, 0, 0)": {"ζ = 0": [0, 0, 0, 118, 118, 118, 140, 140, 140], "ζ = 1/4*": [24, 24, 46, 115, 115, 115, 141, 142, 142], "ζ = 1/2": [45, 45, 84, 104, 108, 108, 142, 145, 145], "ζ = 3/4*": [64, 64, 85, 98, 98, 109, 142, 146, 146], "ζ = 1": [76, 77, 77, 88, 88, 116, 143, 146, 146]}, "(ζ, ζ, 0)": {"ζ = 0": [0, 0, 0, 118, 118, 118, 140, 140, 140], "ζ = 1/4*": [33, 35, 63, 110, 113, 115, 139, 143, 145], "ζ = 1/2": [62, 65, 89, 101, 103, 116, 137, 140, 147], "ζ = 3/4*": [74, 79, 82, 87, 93, 122, 141, 142, 144], "ζ = 1": [76, 77, 77, 88, 88, 116, 143, 146, 146]}, "(ζ, ζ, ζ)": {"ζ = 0": [0, 0, 0, 118, 118, 118, 140, 140, 140], "ζ = 1/8*": [21, 21, 40, 114, 116, 116, 140, 140, 143], "ζ = 1/4*": [41, 41, 75, 108, 112, 112, 140, 140, 147], "ζ = 3/8*": [58, 58, 93, 106, 106, 110, 139, 139, 146], "ζ = 1/2": [66, 66, 92, 101, 101, 120, 139, 139, 143]}}, "density_of_states": {"bin_width_cm-1": 10, "percent_of_modes": [0, 0, 1, 1, 2, 4, 7, 10, 8, 12, 11, 8, 4, 11, 23]}, "mean_frequency_cm-1": 106, "mean_frequency_by_element_cm-1": {"Nd": 117, "Pd": 108, "Bi": 92}, "debye_temperature_of_the_mean_frequency_K": 203, "widest_gap_cm-1": 0, "zero_point_energy_meV_per_atom": 19.6, "vibrational_free_energy_meV_per_atom": {"50 K": 19, "100 K": 12, "200 K": -16, "298 K": -55, "600 K": -221, "1000 K": -501}, "vibrational_entropy_J_per_K_mol_atoms": {"50 K": 6.6, "100 K": 18.3, "200 K": 33.8, "298 K": 43.4, "600 K": 60.6, "1000 K": 73.3}, "isochoric_heat_capacity_J_per_K_mol_atoms": {"50 K": 12.5, "100 K": 20.5, "200 K": 23.7, "298 K": 24.4, "600 K": 24.8, "1000 K": 24.9}, "isochoric_specific_heat_at_298_K_J_per_g_K": 0.159, "mean_on_site_force_constant_N_per_m": {"Nd": 125, "Pd": 79, "Bi": 113}, "rms_displacement_along_one_axis_at_298_K_Å": {"Nd": 0.079, "Pd": 0.093, "Bi": 0.079}, "rms_displacement_along_one_axis_at_0_K_Å": {"Nd": 0.034, "Pd": 0.04, "Bi": 0.031}}, "structure": {"cell": {"a": 6.785}, "sites": [["Nd", "4a", 0, 0, 0], ["Pd", "4c", 0.25, 0.25, 0.25], ["Bi", "4b", 0.5, 0.5, 0.5]], "relaxed_in": "r²SCAN+rVV10", "starting_structure": "a calculated one from the Materials Project"}, "ground_state": {"method": "r²SCAN+rVV10", "program": "our DFT code", "energy_above_hull_meV_per_atom": 0, "magnetic_order_without_4f_moments": "none"}, "notes_on_the_results": {"notes": ["With so small a gap the electrons are smeared by 0.15 eV, as a metal's are, which can put some of them across it.", "The zone's boundary is listed only where a wave doubles the cell. The softest mode there has 41% of its kinetic energy on Pd, 35% on Bi and 24% on Nd, and moves the atoms mostly across the wavevector. Pd moves furthest.", "The spectrum has no gap wider than 6 cm⁻¹.", "The remaining notes are on the crystal's structure and ground state.", "Learned potentials relaxed some other structures of this formula and put them higher, and DFT didn't calculate them, so one may still be lower.", "A further run in VASP shows that spin–orbit coupling may open, close or invert a gap in the ground state."]}, "run_times": {"this_property": ["Our DFT code, r²SCAN+rVV10 single point (3 atoms, 12×12×12 k-mesh): 14 s on 4 vCPUs (AMD EPYC).", "Our DFT code, r²SCAN+rVV10 single point, 14 runs: from 23 s (3 atoms, 12×12×12 k-mesh) to 89 s (12 atoms, 432 k-points) on 16 vCPUs (AMD EPYC), summing to 14 min.", "phonopy, phonon spectrum and thermal properties from given force constants (3 atoms): 1 s on 4 vCPUs (Intel Xeon).", "phonopy, phonon density of states from given force constants (3 atoms): 1 s on 4 vCPUs (Intel Xeon).", "phonopy, phonon dispersion from given force constants (3 atoms): 1 s on 4 vCPUs (Intel Xeon).", "Together these used 3.7 vCPU-hours."]}}